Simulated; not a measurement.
{"formula": "Nb2InC", "space_group": "R-3m", "property": "Bader charges", "method": {"name": "r²SCAN, with Bader's analysis of the density", "program": "our DFT code", "known_error": "In our tests on over 100 crystals, our DFT code's and VASP's mean charges of an element differed by 0.01 e in the median, and by about 0.3 e at most, in perchlorates, where our DFT code's match a calculation with all the electrons."}, "notes": ["A Bader charge is not an oxidation state: in a salt it's usually smaller, and in an alloy it also counts how the atoms share the space.", "Our own script averages the atoms' charges, and gives any maximum of the density on a bond between two like atoms of a non-metal or metalloid to those atoms.", "Electrons between the atoms, as in an electride, count as an atom's unless the density has a maximum there."], "caution": "The crystal's structure or ground state is in some doubt; see the notes after the results.", "structure": {"cell": {"a": 3.189, "c": 21.741}, "sites": [["Nb", "6c", 0, 0, 0.2208], ["In", "3a", 0, 0, 0], ["C", "3b", 0, 0, 0.5]], "relaxed_in": "r²SCAN", "starting_structure": "a calculated one from the Alexandria database"}, "values": {"mean_charges_e": {"Nb": 1.23, "In": -0.56, "C": -1.89}, "mean_basin_volumes_Å3": {"Nb": 14.4, "In": 23.6, "C": 11.3}}, "ground_state": {"method": "r²SCAN", "program": "our DFT code", "energy_above_hull_meV_per_atom": 56, "magnetic_order": "none"}, "notes_on_the_results": {"notes": ["The remaining notes are on the crystal's structure and ground state.", "The crystal lies 56 meV per atom above another structure of this formula, one from the Materials Project in space group P6_3/mmc."]}, "run_times": {"this_property": ["Our DFT code, r²SCAN single point with Bader charges (4 atoms, 3,888 k-points): 20 s on 4 vCPUs (Intel Xeon)."]}}